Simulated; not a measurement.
{"formula": "CoCl3F4", "space_group": "P-1", "property": "Bader charges", "method": {"name": "r²SCAN+U+rVV10 (U = 2.3 eV on Co), with Bader's analysis of the density", "program": "our DFT code", "known_error": "In our tests on over 100 crystals, our DFT code's and VASP's mean charges of an element differed by 0.01 e in the median, and by about 0.3 e at most, in perchlorates, where our DFT code's match a calculation with all the electrons."}, "notes": ["Sites are numbered by element in the order of the structure's list, and are given only where an element's atoms differ by 0.05 e or more.", "A Bader charge is not an oxidation state: in a salt it's usually smaller, and in an alloy it also counts how the atoms share the space.", "Our own script averages the atoms' charges, and gives any maximum of the density on a bond between two like atoms of a non-metal or metalloid to those atoms.", "Electrons between the atoms, as in an electride, count as an atom's unless the density has a maximum there.", "The remaining notes are on the crystal's structure and ground state.", "r²SCAN+U+rVV10 can choose the wrong magnetic order, or give one to a crystal that really has none."], "caution": "The crystal's structure or ground state is in some doubt; see the notes after the results.", "structure": {"cell": {"a": 3.861, "b": 9.122, "c": 9.505, "alpha": 60.47, "beta": 92.78, "gamma": 88.34}, "sites": [["Co", "2i", -0.0354, 0.0181, 0.3262], ["Cl", "2i", 0.3324, 0.4094, 0.0369], ["Cl", "2i", 0.43, 0.6, 0.6223], ["Cl", "2i", 0.3074, 0.6175, 0.3032], ["F", "2i", 0.0739, 0.7903, 0.8805], ["F", "2i", 0.0283, 0.8466, 0.5685], ["F", "2i", -0.041, 0.8506, 0.2801], ["F", "2i", 0.5351, 0.9757, 0.6695]], "relaxed_in": "r²SCAN+U+rVV10 (U = 2.3 eV on Co)", "starting_structure": "a calculated one from the Alexandria database"}, "values": {"mean_charges_e": {"Co": 2.01, "Cl": 0.22, "F": -0.67}, "charges_of_unlike_sites_e": {"Cl1": 0.26, "Cl2": 0.19, "Cl3": 0.22, "F1": -0.63, "F2": -0.7, "F3": -0.63, "F4": -0.72}, "mean_basin_volumes_Å3": {"Co": 7.3, "Cl": 23.2, "F": 14.4}}, "ground_state": {"method": "r²SCAN+U+rVV10", "program": "our DFT code", "energy_above_hull_meV_per_atom": 63, "magnetic_order": "antiferromagnetic"}, "notes_on_the_results": {"notes": ["The basins leave out 7% of the cell, where the density is under 0.001 electrons per bohr³.", "The remaining notes are on the crystal's structure and ground state.", "The crystal's relaxation moved far from the starting structure.", "The crystal comes out as a metal with its U, which suits insulators: a U favours moments, and an order of charges or orbitals that would open a gap can be missed."]}, "run_times": {"this_property": ["Our DFT code, r²SCAN+U+rVV10 single point with Bader charges (32 atoms, 200 k-points, spin-polarised): 6.3 min on 16 vCPUs (Intel Xeon)."]}}